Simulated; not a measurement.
{"formula": "RbNpS3", "space_group": "Pm-3m", "property": "Bader charges", "method": {"name": "r²SCAN+rVV10, with Bader's analysis of the density", "program": "our DFT code", "known_error": "In our tests on over 100 crystals, our DFT code's and VASP's mean charges of an element differed by 0.01 e in the median, and by about 0.3 e at most, in perchlorates, where our DFT code's match a calculation with all the electrons."}, "notes": ["A Bader charge is not an oxidation state: in a salt it's usually smaller, and in an alloy it also counts how the atoms share the space.", "Our own script averages the atoms' charges, and gives any maximum of the density on a bond between two like atoms of a non-metal or metalloid to those atoms.", "Electrons between the atoms, as in an electride, count as an atom's unless the density has a maximum there.", "The values leave out spin–orbit coupling.", "The remaining notes are on the crystal's structure and ground state.", "A partly filled 5f shell has several states in r²SCAN, and a calculation can end in one that is up to 0.1 eV per atom above the lowest, with another gap and another ranking of the magnetic orders.", "The ground state's moments on neptunium are the spins alone, without the orbital moments that spin–orbit coupling brings. The real moments on neptunium, and their order, may be quite different, or they may vanish.", "r²SCAN puts the filled 5f levels of neptunium too high and the empty ones too low, which can close a gap, and then makes its magnetic order unreliable.", "r²SCAN+rVV10 can give a metal moments that are too large, or that the real one lacks, and can choose the wrong order."], "structure": {"cell": {"a": 5.187}, "sites": [["Rb", "1a", 0, 0, 0], ["Np", "1b", 0.5, 0.5, 0.5], ["S", "3c", 0, 0.5, 0.5]], "relaxed_in": "r²SCAN+rVV10", "starting_structure": "a calculated one from the Alexandria database"}, "values": {"mean_charges_e": {"Rb": 0.84, "Np": 2.02, "S": -0.95}, "mean_basin_volumes_Å3": {"Rb": 27.8, "Np": 18.0, "S": 31.2}}, "ground_state": {"method": "r²SCAN+rVV10", "program": "our DFT code", "energy_above_hull_meV_per_atom": null, "magnetic_order": "ferromagnetic", "kind_of_order_is_decided_in_this_method": null}, "notes_on_the_results": {"notes": ["The remaining notes are on the crystal's structure and ground state.", "The f electrons can settle in several states here, and a plain start needn't reach the lowest. So after a first relaxation and search of the magnetic orders, our DFT code searched for it, on coarse settings and with no symmetry imposed. The r²SCAN+rVV10 structure and order were then found again, starting from that search's orbitals. A lower state may still exist, as in a larger cell. The crystal isn't compared with competing phases, since their orbitals weren't searched in that way. The ground state wasn't run with spin–orbit coupling."]}, "run_times": {"this_property": ["Our DFT code, r²SCAN+rVV10 single point with Bader charges (5 atoms, 686 k-points, spin-polarised): 7.4 min on 4 vCPUs (Intel Xeon)."]}}